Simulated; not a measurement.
{"formula": "Na4BeAlSi4O12Cl", "space_group": "I-4", "property": "phonon spectrum", "method": {"name": "harmonic phonons by finite displacements in r²SCAN", "program": "The DFT code for the forces and phonopy 4.13 for the dynamical matrices, with our own scripts for the force constants, their interpolation and the sums", "known_error": "In our tests of r²SCAN on insulators without moments, the highest optical frequency at Γ, without any longitudinal shift, was typically 1.3% from the measured one (91 crystals) and the entropy at 298 K 1.2% (62), with nine in ten within about 6 and 4%, but one soft polar mode was 30% too low. Those tests had phonopy's usual interpolation, and not this one, which hasn't been tested against measurement. It's least sure for the softest sound waves, which it can make too stiff or too soft, and so for the displacements, above all in layers, chains or molecules."}, "notes": ["The force constants are from frozen waves at 4 distinct wavevectors, on a superlattice that is at least 15 Å across.", "The LO–TO splitting is from Born charges and ε∞ found by perturbation theory with r²SCAN.", "The sums over the modes are given whether or not the crystal survives to each temperature, and leave out anharmonicity and thermal expansion.", "An instability between the calculated wavevectors could be missed, as could a weak one to a uniform strain.", "The Debye temperature is that of a Debye spectrum with the same mean frequency, and can lie far from the usual one, which rests on the sound waves.", "Wavevectors q are in the reciprocal axes of the conventional cell.", "The remaining notes are on the crystal's structure and ground state.", "The gap in r²SCAN is typically 20 to 30% too narrow, by our tests."], "caution": "The crystal's structure or ground state is in some doubt; see the notes after the results.", "values": {"has_imaginary_modes": false, "highest_frequency_cm-1": 1157, "optical_frequencies_at_gamma_cm-1": [102, 102, 102, 108, 111, 111, 116, 125, 125, 163, 166, 182, 182, 185, 202, 202, 206, 209, 212, 229, 229, 239, 253, 276, 290, 290, 294, 315, 324, 324, 325, 391, 391, 392, 438, 444, 444, 459, 463, 463, 464, 487, 511, 557, 616, 616, 630, 656, 726, 726, 742, 766, 766, 780, 946, 974, 974, 984, 1038, 1048, 1048, 1050, 1061, 1068, 1068, 1137], "frequencies_at_zone_boundary_cm-1": {"q = (1/2, 1/2, 0)": [61, 79, 89, 91, 96, 109, 114, 126, 131, 141, 150, 158, 169, 171, 177, 182, 186, 192, 197, 200, 202, 209, 226, 227, 229, 247, 275, 287, 288, 306, 317, 333, 350, 356, 370, 371, 380, 390, 412, 438, 457, 474, 477, 488, 500, 508, 566, 600, 618, 667, 691, 706, 720, 739, 757, 777, 799, 959, 963, 984, 1028, 1031, 1036, 1055, 1059, 1067, 1087, 1088, 1145], "q = (1/2, 0, 1/2)": [65, 76, 88, 90, 94, 105, 112, 126, 131, 143, 155, 160, 166, 172, 174, 178, 187, 190, 195, 196, 205, 208, 224, 235, 245, 263, 270, 279, 297, 301, 312, 335, 338, 343, 362, 378, 382, 394, 425, 449, 451, 466, 474, 492, 503, 511, 547, 593, 642, 664, 686, 712, 718, 745, 758, 773, 790, 959, 972, 982, 988, 1034, 1051, 1054, 1059, 1069, 1076, 1110, 1146], "q = (0, 0, 1)": [82, 82, 82, 116, 116, 118, 134, 140, 140, 152, 163, 163, 163, 175, 176, 183, 183, 195, 195, 196, 211, 234, 238, 242, 249, 249, 263, 279, 279, 300, 303, 303, 347, 354, 354, 362, 382, 420, 420, 429, 448, 464, 477, 478, 478, 507, 522, 632, 664, 664, 706, 706, 706, 753, 762, 762, 778, 970, 970, 983, 1006, 1016, 1050, 1050, 1070, 1076, 1076, 1090, 1157]}, "dispersion_cm-1": {"(ζ, 0, 0)": {"ζ = 0": [0, 0, 0, 102, 102, 104, 108, 111, 111, 116, 125, 129, 163, 166, 182, 185, 187, 202, 206, 206, 209, 212, 229, 239, 240, 253, 276, 290, 291, 294, 315, 324, 324, 325, 391, 392, 392, 438, 444, 445, 459, 463, 464, 487, 503, 511, 557, 616, 619, 630, 656, 726, 738, 742, 766, 780, 784, 946, 974, 984, 1023, 1038, 1048, 1050, 1061, 1067, 1068, 1102, 1137], "ζ = 1/2*": [70, 76, 85, 99, 106, 109, 112, 117, 127, 136, 145, 149, 165, 170, 180, 181, 187, 193, 198, 202, 207, 211, 221, 236, 247, 257, 273, 281, 289, 303, 306, 327, 337, 345, 370, 377, 387, 403, 435, 437, 462, 466, 470, 480, 494, 512, 547, 599, 641, 666, 684, 712, 721, 746, 764, 773, 782, 956, 972, 984, 1017, 1029, 1044, 1050, 1066, 1071, 1076, 1095, 1146], "ζ = 1": [82, 82, 82, 116, 116, 118, 134, 140, 140, 152, 163, 163, 163, 175, 176, 183, 183, 195, 195, 196, 211, 234, 238, 242, 249, 249, 263, 279, 279, 300, 303, 303, 347, 354, 354, 362, 382, 420, 420, 429, 448, 464, 477, 478, 478, 507, 522, 632, 664, 664, 706, 706, 706, 753, 762, 762, 778, 970, 970, 983, 1006, 1016, 1050, 1050, 1070, 1076, 1076, 1090, 1157]}, "(ζ, ζ, 0)": {"ζ = 0": [0, 0, 0, 102, 102, 104, 108, 111, 111, 116, 125, 129, 163, 166, 182, 185, 187, 202, 206, 206, 209, 212, 229, 239, 240, 253, 276, 290, 291, 294, 315, 324, 324, 325, 391, 392, 392, 438, 444, 445, 459, 463, 464, 487, 503, 511, 557, 616, 619, 630, 656, 726, 738, 742, 766, 780, 784, 946, 974, 984, 1023, 1038, 1048, 1050, 1061, 1067, 1068, 1102, 1137], "ζ = 1/4*": [47, 54, 86, 90, 99, 100, 109, 113, 122, 129, 134, 141, 163, 171, 179, 186, 190, 198, 200, 205, 207, 212, 218, 232, 243, 259, 267, 284, 289, 308, 315, 323, 333, 338, 381, 384, 388, 415, 432, 437, 460, 466, 476, 488, 500, 510, 569, 593, 618, 661, 665, 721, 725, 741, 764, 774, 795, 951, 970, 984, 1024, 1036, 1040, 1053, 1058, 1069, 1078, 1096, 1141], "ζ = 1/2": [61, 79, 89, 91, 96, 109, 114, 126, 131, 141, 150, 158, 169, 171, 177, 182, 186, 192, 197, 200, 202, 209, 226, 227, 229, 247, 275, 287, 288, 306, 317, 333, 350, 356, 370, 371, 380, 390, 412, 438, 457, 474, 477, 488, 500, 508, 566, 600, 618, 667, 691, 706, 720, 739, 757, 777, 799, 959, 963, 984, 1028, 1031, 1036, 1055, 1059, 1067, 1087, 1088, 1145]}, "(0, 0, ζ)": {"ζ = 0": [0, 0, 0, 102, 102, 106, 108, 111, 111, 116, 125, 125, 163, 166, 182, 182, 185, 202, 202, 207, 209, 229, 229, 230, 245, 253, 276, 290, 290, 294, 317, 324, 324, 325, 391, 391, 393, 438, 444, 444, 463, 463, 464, 474, 511, 512, 557, 616, 616, 630, 660, 726, 726, 749, 766, 766, 790, 950, 974, 974, 984, 1048, 1048, 1050, 1060, 1068, 1068, 1135, 1137], "ζ = 1/2*": [73, 73, 88, 100, 100, 110, 117, 117, 121, 128, 153, 153, 162, 165, 178, 178, 184, 195, 200, 200, 206, 216, 235, 235, 249, 252, 277, 286, 286, 304, 322, 322, 330, 337, 363, 363, 378, 434, 434, 448, 459, 472, 472, 474, 484, 515, 523, 635, 640, 640, 687, 716, 716, 751, 765, 765, 785, 967, 972, 972, 984, 1038, 1051, 1051, 1062, 1071, 1071, 1112, 1153], "ζ = 1": [82, 82, 82, 116, 116, 118, 134, 140, 140, 152, 163, 163, 163, 175, 176, 183, 183, 195, 195, 196, 211, 234, 238, 242, 249, 249, 263, 279, 279, 300, 303, 303, 347, 354, 354, 362, 382, 420, 420, 429, 448, 464, 477, 478, 478, 507, 522, 632, 664, 664, 706, 706, 706, 753, 762, 762, 778, 970, 970, 983, 1006, 1016, 1050, 1050, 1070, 1076, 1076, 1090, 1157]}}, "density_of_states": {"bin_width_cm-1": 100, "percent_of_modes": [7, 21, 14, 12, 10, 4, 5, 9, 0, 5, 10, 2]}, "mean_frequency_cm-1": 465, "mean_frequency_by_element_cm-1": {"Na": 184, "Be": 673, "Al": 489, "Si": 605, "O": 521, "Cl": 125}, "debye_temperature_of_the_mean_frequency_K": 892, "widest_gap_cm-1": 135, "branch_groups": [{"branches": 57, "range_cm-1": [0, 811], "kinetic_energy_percent": {"O": 48, "Na": 21, "Si": 16}}, {"branches": 12, "range_cm-1": [946, 1157], "kinetic_energy_percent": {"O": 73, "Si": 25}}], "zero_point_energy_meV_per_atom": 86.5, "vibrational_free_energy_meV_per_atom": {"50 K": 86, "100 K": 85, "200 K": 77, "298 K": 62, "600 K": -15, "1000 K": -169}, "vibrational_entropy_J_per_K_mol_atoms": {"50 K": 1.1, "100 K": 4.4, "200 K": 11.4, "298 K": 17.3, "600 K": 31.0, "1000 K": 42.6}, "isochoric_heat_capacity_J_per_K_mol_atoms": {"50 K": 2.6, "100 K": 7.2, "200 K": 13.1, "298 K": 16.8, "600 K": 21.8, "1000 K": 23.7}, "isochoric_specific_heat_at_298_K_J_per_g_K": 0.824, "mean_on_site_force_constant_N_per_m": {"Na": 52, "Be": 259, "Al": 472, "Si": 782, "O": 360, "Cl": 39}, "rms_displacement_along_one_axis_at_298_K_Å": {"Na": 0.122, "Be": 0.082, "Al": 0.075, "Si": 0.072, "O": 0.096, "Cl": 0.142}, "rms_displacement_along_one_axis_at_0_K_Å": {"Na": 0.068, "Be": 0.059, "Al": 0.044, "Si": 0.041, "O": 0.059, "Cl": 0.067}, "rms_displacement_by_axis_at_298_K_Å": {"Na": {"c": 0.119, "perpendicular to c": 0.123}, "Be": {"c": 0.08, "perpendicular to c": 0.083}, "Al": {"c": 0.071, "perpendicular to c": 0.077}, "Si": {"c": 0.073, "perpendicular to c": 0.071}, "O": {"c": 0.095, "perpendicular to c": 0.097}, "Cl": {"c": 0.138, "perpendicular to c": 0.143}}}, "structure": {"cell": {"a": 8.623, "c": 8.869}, "sites": [["Na", "8g", 0.1543, 0.3015, 0.0677], ["Be", "2a", 0, 0, 0], ["Al", "2b", 0, 0, 0.5], ["Si", "8g", 0.0141, 0.2464, 0.7541], ["O", "8g", 0.0385, 0.8474, 0.8992], ["O", "8g", 0.0783, 0.1476, 0.6125], ["O", "8g", 0.1329, 0.6508, 0.6909], ["Cl", "2c", 0, 0.5, 0.25]], "relaxed_in": "r²SCAN", "starting_structure": "a measured one from the Crystallography Open Database"}, "ground_state": {"method": "r²SCAN", "program": "dft", "energy_above_hull_meV_per_atom": 0, "magnetic_order": "none"}, "notes_on_the_results": {"notes": ["For the interpolation, each force constant, apart from the dipoles' part, which is summed by Ewald's method, is shared among its pair's periodic images, with weights that fall as the seventh power of their distance, and the shares are then adjusted to meet Born and Huang's conditions of rotational invariance and zero stress. That leaves the modes at the superlattice's own wavevectors as they were calculated.", "The optical frequencies at Γ are without the shift of the longitudinal modes, which takes none above the highest.", "The zone's boundary is listed only where a wave doubles the cell. The softest mode there has 34% of its kinetic energy on Cl, 27% on Na and 26% on O. Cl moves furthest.", "The dispersion's lines are in the reciprocal axes of the conventional cell, and run from Γ up to the wave that doubles the primitive cell. A point with * is interpolated, which is least sure for the lowest branches, and can make a real mode imaginary, or an imaginary one real. At ζ = 0 the longitudinal modes have their shift for that direction.", "The remaining notes are on the crystal's structure and ground state.", "Learned potentials relaxed some other structures of this formula and put them higher, and DFT didn't calculate them, so one may still be lower."]}, "run_times": {"this_property": ["r²SCAN single point, 37 runs (23 atoms, 32 k-points): 16 to 21 s each on 4 vCPUs (AMD EPYC), summing to 12 min.", "r²SCAN single point, 122 runs (46 atoms, 16 k-points): 13 to 24 s each on 16 vCPUs, summing to 30 min.", "r²SCAN DFPT permittivity and Born charges with their ground state (23 atoms, 3×3×3 k-mesh, further k-points of its own for the field's response): 14 s on 16 vCPUs (AMD EPYC).", "phonopy, phonon spectrum and thermal properties from given force constants (23 atoms): 5 s on 4 vCPUs (AMD EPYC).", "phonopy, phonon spectrum and thermal properties from given force constants (23 atoms): 29 s on 1 vCPU (Intel Xeon).", "phonopy, phonon density of states from given force constants (23 atoms): 8 s on 1 vCPU (Intel Xeon).", "phonopy, phonon dispersion from given force constants (23 atoms): 1 s on 1 vCPU (Intel Xeon).", "Together these used 9.0 vCPU-hours."]}}